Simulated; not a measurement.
{"formula": "Bi2ScGaO6", "space_group": "P2_1/c", "property": "elastic stiffness", "method": {"name": "r²SCAN, from the stresses under strains of about 1% with the atoms relaxed, at 0 K", "program": "dft", "known_error": "In our tests of r²SCAN on semiconductors and insulators without moments, the bulk modulus was typically 6% from the measured one (167 crystals), and the shear modulus 4%, mostly too high (57)."}, "notes": ["The constants are the independent ones, in Voigt's notation, with x along a and y in the plane of a and b.", "The first three moduli are a polycrystal's, as Hill's means of Reuss's and Voigt's bounds, and they give the sound speeds and the Debye temperature. The hydrostatic bulk modulus is a single crystal's, in the limit of zero pressure. The minimum conductivity is Cahill's estimate of what vibrations alone would carry in the same solid fully disordered, at high temperature, and isn't the crystal's.", "An elastically stable crystal can still have unstable vibrations.", "The values leave out spin–orbit coupling.", "The remaining notes are on the crystal's structure and ground state.", "With spin–orbit coupling a gap in r²SCAN is usually too narrow, so it needn't be nearer the real one than the gap without."], "values": {"bulk_modulus_GPa": 176, "shear_modulus_GPa": 74.3, "young_modulus_GPa": 196, "poisson_ratio": 0.32, "elastically_stable": true, "elastic_constants_GPa": {"C11": 269, "C12": 139, "C13": 133, "C22": 252, "C23": 127, "C33": 268, "C44": 96.1, "C55": 86.0, "C66": 66.2, "C15": -5.1, "C25": -3.9, "C35": 10.8, "C46": -3.8}, "density_g_per_cm3": 8.46, "hydrostatic_bulk_modulus_GPa": 176, "bulk_modulus_bounds_GPa": [176, 176], "shear_modulus_bounds_GPa": [73.0, 75.7], "universal_anisotropy_index": 0.18, "bulk_over_shear_modulus": 2.37, "young_moduli_along_x_y_z_GPa": [172, 163, 182], "linear_compressibilities_along_x_y_z_per_TPa": [1.71, 2.07, 1.9], "longitudinal_sound_speed_km_per_s": 5.7, "transverse_sound_speed_km_per_s": 2.96, "mean_sound_speed_km_per_s": 3.32, "debye_temperature_K": 427, "minimum_lattice_thermal_conductivity_W_per_m_K": 1.2}, "structure": {"cell": {"a": 5.471, "b": 5.72, "c": 9.592, "beta": 124.7}, "sites": [["Bi", "4e", 0.2405, 0.0448, 0.749], ["Sc", "2a", 0, 0, 0], ["Ga", "2d", 0.5, 0, 0.5], ["O", "4e", 0.1511, 0.1905, 0.4528], ["O", "4e", 0.2667, 0.7036, 0.4514], ["O", "4e", 0.3575, 0.0289, 0.2571]], "relaxed_in": "r²SCAN", "starting_structure": "a calculated one from the Alexandria database"}, "ground_state": {"method": "r²SCAN", "program": "dft", "energy_above_hull_meV_per_atom": 57, "magnetic_order": "none"}, "notes_on_the_results": {"notes": ["The remaining notes are on the crystal's structure and ground state.", "Without spin–orbit coupling, a wide gap in r²SCAN of an oxide of Bi is typically within about 10% of the measured edge of absorption."]}, "run_times": {"this_property": ["r²SCAN relaxation in a fixed cell for the elastic constants, 9 runs (20 atoms, 72 k-points): from 7 s (1 step) to 42 s (5 steps) on 16 vCPUs, summing to 2.6 min."]}}